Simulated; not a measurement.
{"formula": "Sn2O3", "space_group": "C2/m", "property": "Seebeck coefficient against doping and temperature", "of": {"carriers": "electrons"}, "method": {"name": "Boltzmann equation at a constant relaxation time, on HSE06's bands with spin–orbit coupling, as our own script fitted them to its levels and r²SCAN's", "program": "The DFT code and BoltzTraP2 26.3.1", "known_error": "In our only tests with gaps over 1 eV in r²SCAN, on three oxides and TiCoSb, whose gaps reach 2.2 eV, it fell short of all 14 measured coefficients, typically by a third."}, "notes": ["BoltzTraP2 interpolated the bands from 581 k-points that symmetry leaves distinct, and misses further points near the edges by about 1 meV.", "Each mass is that of one parabolic band with as many electrons and the same conductivity or Seebeck coefficient.", "The values without an axis are for grains of all orientations side by side. In so low a symmetry the axes are the conductivity's principal ones, which are found anew at each doping and temperature.", "While one sign of carrier conducts, the coefficient depends on how the relaxation time changes with energy, and not on its length. The second set of values has scattering in proportion to the density of states, which in doped crystals missed measurements by more, nearly always falling short, and sometimes had the wrong sign.", "Doping only moves the Fermi level in the static crystal's bands, which is crude at 10²¹ per cm³. Phonon drag and polarons are left out, and whether the crystal can be so doped or so heated isn't calculated.", "The remaining notes are on the crystal's structure and ground state.", "The gap in r²SCAN+rVV10 is typically 20 to 30% too narrow, by our tests."], "caution": "Some of these results are doubtful; see the notes after them.", "structure": {"cell": {"a": 14.534, "b": 3.213, "c": 7.874, "beta": 121.63}, "sites": [["Sn", "4i", 0.1198, 0, 0.359], ["Sn", "4i", 0.3504, 0, 0.1784], ["O", "4i", 0.1342, 0, 0.6418], ["O", "4i", 0.1802, 0, 0.0165], ["O", "4i", 0.4898, 0, 0.7292]], "relaxed_in": "r²SCAN+rVV10", "starting_structure": "a calculated one from the Alexandria database"}, "values": {"net_doping_per_cm3": [1e+18, 1e+19, 1e+20, 1e+21], "seebeck_coefficient_microvolt_per_K": {"300 K": [-420, -228, -77, -44], "600 K": [-511, -315, -139, -73], "900 K": [-574, -377, -195, -97]}, "seebeck_coefficient_with_scattering_by_density_of_states_microvolt_per_K": {"300 K": [-368, -181, -46, 12], "600 K": [-458, -263, -94, 15], "900 K": [-510, -313, -130, -3]}, "seebeck_coefficient_by_axis_microvolt_per_K": {"best conducting": {"300 K": [-416, -224, -69, -58], "600 K": [-501, -304, -126, -93], "900 K": [-592, -396, -217, -118]}, "second": {"300 K": [-422, -230, -82, -39], "600 K": [-519, -324, -150, -65], "900 K": [-558, -361, -178, -87]}, "third": {"300 K": [-422, -230, -81, -20], "600 K": [-516, -320, -142, -40], "900 K": [-571, -374, -187, -61]}}, "conductivity_over_relaxation_time_1e18_per_ohm_m_s": {"300 K": [0.078, 0.77, 7.2, 53], "600 K": [0.073, 0.72, 6.8, 52], "900 K": [0.068, 0.68, 6.4, 50]}, "conductivity_over_relaxation_time_by_axis_1e18_per_ohm_m_s": {"best conducting": {"300 K": [0.092, 0.91, 7.9, 77], "600 K": [0.082, 0.81, 7.2, 76], "900 K": [0.072, 0.72, 7.1, 74]}, "second": {"300 K": [0.075, 0.74, 7.2, 44], "600 K": [0.073, 0.73, 7.1, 43], "900 K": [0.072, 0.71, 6.5, 41]}, "third": {"300 K": [0.066, 0.66, 6.3, 39], "600 K": [0.064, 0.63, 6.1, 37], "900 K": [0.06, 0.59, 5.7, 34]}}, "fermi_level_above_the_conduction_band_bottom_eV": {"300 K": [-0.06, 0.01, 0.13, 0.46], "600 K": [-0.18, -0.05, 0.11, 0.45], "900 K": [-0.32, -0.14, 0.07, 0.42]}, "conductivity_mass_in_electron_masses": {"300 K": [0.36, 0.37, 0.39, 0.53], "600 K": [0.39, 0.39, 0.41, 0.54], "900 K": [0.42, 0.42, 0.44, 0.56]}, "seebeck_mass_in_electron_masses": {"300 K": [0.56, 0.56, 0.57, 1.5], "600 K": [0.57, 0.58, 0.59, 1.3], "900 K": [0.62, 0.62, 0.66, 1.2]}, "highest_power_factor_over_relaxation_time_1e10_W_per_m_K2_s": {"300 K": 10, "600 K": 27, "900 K": 47}, "doping_at_that_power_factor_per_cm3": {"300 K": 1e+21, "600 K": 1e+21, "900 K": 1e+21}, "seebeck_coefficient_at_that_power_factor_microvolt_per_K": {"300 K": -44, "600 K": -73, "900 K": -97}, "with_a_coefficient_of_at_least_100_microvolt_per_K": {"highest_power_factor_over_relaxation_time_1e10_W_per_m_K2_s": {"300 K": 4.9, "600 K": 13, "900 K": 46}, "doping_at_that_power_factor_per_cm3": {"300 K": 3e+19, "600 K": 1e+20, "900 K": 9e+20}, "seebeck_coefficient_at_that_power_factor_microvolt_per_K": {"300 K": -137, "600 K": -130, "900 K": -100}}, "gap_of_these_bands_eV": 2.0}, "ground_state": {"method": "r²SCAN+rVV10", "program": "dft", "energy_above_hull_meV_per_atom": 122, "magnetic_order": "none"}, "notes_on_the_results": {"notes": ["The bands are r²SCAN's, corrected by a fit to HSE06's own levels at 44 k-points. Near the edges the fit misses a point that is left out of it by about 2 meV, on average.", "The bands have a gap of 2.00 eV, against a gap of 1.55 eV in r²SCAN with spin–orbit coupling.", "Within 0.3 eV of their bottom, the conduction bands have minima at a point near k = (0.63, 0, −0.46) (2 valleys). Here k is in the reciprocal axes of the conventional cell. Valleys with a barrier of under 15 meV between them count as one.", "The highest power factor is sought among the dopings of 10¹⁷ to 10²¹ per cm³ that give the coefficient the carriers' own sign, and leave the Fermi level within 0.5 eV of the gap. At 300, 600 and 900 K it is still rising at one of those limits. At 300, 600 and 900 K its coefficient is under 100 μV/K in size, so the carriers' own conduction of heat would leave a poor thermoelectric.", "The remaining notes are on the crystal's structure and ground state.", "Another structure of this formula, one from OQMD in space group R-3, lies 37 meV per atom below the crystal."]}, "run_times": {"this_property": ["r²SCAN single point, 2 runs (10 atoms): 8 s (81 k-points) and 11 s (225 k-points) on 4 vCPUs (AMD EPYC).", "r²SCAN single point with band energies (10 atoms, 81 k-points, bands at 132 k-points): 6 s on 16 vCPUs (AMD EPYC).", "r²SCAN single point with band energies, 2 runs (10 atoms, 81 k-points): 8 s (bands at 15 k-points) and 11 s (bands at 34 k-points) on 4 vCPUs (AMD EPYC).", "r²SCAN+SOC single point with band energies, 7 runs (10 atoms, 81 k-points): from 7 s (bands at 2 k-points) to 23 s (bands at 147 k-points) on 16 vCPUs (AMD EPYC), summing to 1.9 min.", "Gaussian-process model of a hybrid's correction to the bands, 3 runs: 1 to 2 s each on 4 vCPUs, summing to 4 s.", "HSE06+SOC single point with band energies, 2 runs (10 atoms, 36 k-points, light settings): 48 s (bands at 18 k-points) and 50 s (bands at 13 k-points) on 16 vCPUs (AMD EPYC).", "BoltzTraP2, band interpolation and Boltzmann transport (10 atoms, 4 bands, 581 irreducible k-points): 6 s on 4 vCPUs (AMD EPYC).", "BoltzTraP2, band interpolation and search for valleys (10 atoms, 4 bands, 581 irreducible k-points): 5 s on 4 vCPUs (AMD EPYC).", "Together these used 61 vCPU-minutes."]}}